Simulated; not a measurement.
{"formula": "KAg2PS4", "space_group": "I-42m", "property": "an insulator's gap by GW with its levels iterated, and r²SCAN's screening held", "method": {"name": "evGW₀, starting from the crystal as relaxed in r²SCAN", "program": "VASP 6.6.1; our DFT code", "as_run": ["evGW₀, by VASP on top of our DFT code's G₀W₀, on the structure that r²SCAN relaxed in our DFT code, without spin–orbit coupling or phonons. The levels in G are iterated, while the orbitals and the screening stay r²SCAN's."], "by_quantity": ["band gap, least direct gap: evGW₀"], "in_general": "The quasiparticle levels are put back into the Green's function until they reproduce themselves, while the orbitals and the screening stay r²SCAN's. That suits s and p semiconductors, and fails where r²SCAN's bands are poor. Spin–orbit coupling and phonons are left out. On nine simple solids it missed measured gaps, with phonons' effect removed, by 0.1 eV on average and 0.4 at worst. Those tests extrapolated the basis, where this calculation takes our DFT code's correction for it, and their errors needn't hold where compact d or f levels form a band edge. Our DFT code calculates the first step and VASP the further cycles. Our own scripts extrapolate the first step in k-points, apply our DFT code's correction for the incomplete basis, add the cycles' change, and interpolate onto denser bands."}, "notes": ["evGW₀, by VASP on top of our DFT code's G₀W₀, on the structure that r²SCAN relaxed in our DFT code, without spin–orbit coupling or phonons. The levels in G are iterated, while the orbitals and the screening stay r²SCAN's."], "caution": "Some of these results are doubtful; see the notes after them.", "structure": {"cell": {"a": 6.632, "c": 8.247}, "sites": [["K", "2a", 0, 0, 0], ["Ag", "4d", 0, 0.5, 0.25], ["P", "2b", 0, 0, 0.5], ["S", "8i", 0.1813, 0.1813, 0.3601]], "relaxed_in": "r²SCAN", "starting_structure": "a measured one from the Crystallography Open Database"}, "values": {"band_gap_by_evGW₀_in_eV": 2.85, "least_direct_gap_by_evGW₀_in_eV": 3.55}, "notes_on_the_results": {"notes": ["Band gap by evGW₀: 2.85 eV, indirect, from the zone-boundary point k = (0, 0, 1) to Γ. The least direct gap is 3.55 eV, at the zone-boundary point k = (0, 0, 1). Here k is in the reciprocal axes of the conventional cell.", "Between the two edge states r²SCAN gives a gap of 1.61 eV, one step of GW from it gives 2.66 and evGW₀ gives 2.85.", "One step keeps only the share Z of the correction, 0.77 at the top and 0.80 at the bottom.", "Convergence: the first step is our DFT code's, extrapolated in its k-mesh, and with that program's own correction for its incomplete basis, which VASP's cycles lack. What the cycles add to it is VASP's, on 16 k-points with the screening cut off at 100 eV. The numerical error is about ±0.27 eV, its largest part from the first step. That error's share from the basis isn't measured for this crystal, but is taken as 40% of G₀W₀'s correction for it, and at least 0.25 eV, with more for the cycles.", "The compact d levels of Ag converge very slowly with the basis in GW, so where they form a band edge, the gap rests on our DFT code's correction for that basis, and may be off by a few tenths of an eV."], "on_the_method": {"caveats": ["The compact d levels of Ag converge very slowly with the basis in GW, so where they form a band edge, the gap rests on our DFT code's correction for that basis, and may be off by a few tenths of an eV.", "The numerical error is about ±0.27 eV, its largest part from the first step. That error's share from the basis isn't measured for this crystal, but is taken as 40% of G₀W₀'s correction for it, and at least 0.25 eV, with more for the cycles."], "uncertainty_of_the_calculation": {"band gap": "0.27 eV"}}}, "run_times": {"this_calculation": ["Our DFT code, G₀W₀@r²SCAN quasiparticle energies with their ground state, 2 runs (8 atoms, 450 bands, 100 eV screening cutoff): 11 s (16 k-points) and 20 s (32 k-points) on 4 vCPUs (AMD EPYC).", "Our DFT code, G₀W₀@r²SCAN quasiparticle energies without the basis correction, with their ground state (8 atoms, 32 k-points, 450 bands, 100 eV screening cutoff): 82 s on 4 vCPUs (Intel Xeon).", "Our DFT code, G₀W₀@r²SCAN quasiparticle energies with the basis correction, with their ground state (8 atoms, 32 k-points, 270 bands, 101 eV screening cutoff): 76 s on 4 vCPUs (Intel Xeon).", "Our DFT code, r²SCAN single point with band energies (8 atoms, 75 k-points, bands at 5 k-points): 7 s on 4 vCPUs (Intel Xeon)."]}}